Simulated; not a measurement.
{"material": "amorphous In₇₅Si₁₉Sn₆ oxide", "nominal_atomic_percent": {"In": 28.57, "O": 61.9, "Si": 7.24, "Sn": 2.29}, "how_its_cells_were_made": "The learned potential PET-MAD-S 1.6 cooled 6 melts of about 98 atoms (starting temperature 3100 to 4100 K) at 68 to 90 K/ps, with its pressure corrected to DFT's, to 45% of their starting temperature, and then to 300 K in a few ps. VASP, in r²SCAN+rVV10 without spin, then relaxed each glass's atoms and volume at 0 K. Springs kept the hot anions from pairing. So fast a quench leaves more disorder than a real glass has, and the composition may really crystallise or unmix.", "cell": "Number 5 of 6. One cell's values scatter about the glass's.", "atoms_in_the_cell": {"In": 28, "O": 62, "Si": 8, "Sn": 2}, "structure": {"method": "A learned potential's quench, last relaxed in r²SCAN+rVV10 by our DFT code.", "cubic_cell_side_angstrom": 10.866, "positions_angstrom": {"In": [[4.59, 4.52, 8.94], [9.62, 5.52, 9.72], [5.17, 6.69, 3.14], [7.85, 3.49, 7.96], [10.18, 6.09, 6.29], [4.2, 8.59, 5.55], [9.9, 3.91, 2.33], [7.63, 9.45, 4.9], [3.78, 10.61, 8.66], [2.48, 6.79, 10.24], [7.14, 3.53, 4.28], [10.78, 9.21, 10.67], [3.05, 9.13, 1.83], [5.74, 7.6, 10.18], [8.29, 7.55, 1.28], [9.54, 1.27, 5.39], [0.94, 3.41, 4.53], [8.71, 0.22, 2.23], [1.29, 8.66, 7.45], [5.12, 0.51, 3.58], [1.37, 1.1, 1.56], [0.04, 8.88, 3.6], [6.73, 4.27, 1.0], [9.26, 2.06, 10.51], [6.22, 6.35, 7.01], [1.41, 3.88, 10.51], [3.68, 3.76, 2.97], [6.41, 1.01, 6.46]], "O": [[0.56, 5.23, 3.35], [9.75, 7.29, 4.6], [4.63, 0.93, 10.33], [7.53, 8.02, 6.47], [1.7, 2.9, 2.56], [5.26, 3.37, 10.66], [8.11, 1.49, 8.67], [1.22, 5.88, 0.86], [1.9, 1.97, 7.21], [1.64, 10.15, 0.62], [7.56, 0.91, 0.59], [6.93, 8.88, 0.6], [10.29, 3.99, 0.3], [1.24, 8.16, 9.44], [1.7, 10.49, 3.18], [8.28, 9.55, 8.63], [1.45, 7.73, 2.68], [2.98, 3.65, 4.89], [3.27, 0.61, 5.03], [3.36, 9.06, 7.3], [3.15, 5.75, 2.72], [0.57, 4.36, 6.38], [9.71, 9.2, 1.76], [6.01, 4.28, 7.45], [7.52, 7.03, 8.77], [7.94, 5.44, 5.04], [1.25, 9.53, 5.47], [4.7, 1.42, 7.59], [9.75, 3.07, 4.25], [8.24, 10.85, 6.59], [7.37, 7.72, 3.53], [6.44, 6.32, 0.95], [3.08, 4.31, 7.45], [8.83, 5.87, 2.51], [3.9, 7.83, 0.44], [0.73, 1.29, 4.95], [10.39, 0.7, 7.42], [9.94, 7.85, 7.51], [5.37, 2.24, 4.94], [5.67, 10.14, 5.41], [1.53, 6.62, 6.74], [1.68, 10.74, 8.65], [9.14, 5.07, 7.75], [7.22, 0.4, 3.64], [5.44, 9.59, 9.38], [4.79, 6.58, 8.64], [7.85, 2.55, 6.03], [0.38, 2.3, 9.36], [4.78, 10.42, 1.78], [7.88, 3.2, 2.32], [9.51, 10.3, 4.22], [5.1, 6.74, 5.34], [8.0, 3.96, 10.07], [10.18, 1.56, 1.55], [9.64, 7.33, 10.61], [3.22, 4.89, 10.39], [4.16, 8.48, 3.5], [0.96, 5.24, 8.88], [2.65, 2.26, 0.15], [4.58, 2.16, 1.98], [5.66, 4.63, 3.08], [9.88, 0.04, 9.77]], "Si": [[0.9, 1.25, 8.24], [4.25, 2.21, 0.37], [8.99, 0.13, 8.28], [1.76, 0.07, 4.76], [8.44, 6.53, 3.95], [1.65, 5.1, 7.38], [1.58, 6.11, 2.42], [8.36, 8.13, 7.89]], "Sn": [[3.59, 2.4, 6.25], [6.06, 10.57, 0.19]]}}, "density": {"method": "The volume that VASP's r²SCAN+rVV10 gave after the learned potential's quench.", "known_error": "It was 4% from the measured density (root mean square) in 45 oxide glasses and dense films.", "g_per_cm3": 6.04}, "thermal_conductivity": {"method": "Calculated by the harmonic theory of Allen and Feldman, in r²SCAN+rVV10 without spin, by our plane-wave PAW DFT code. That relaxed the cell's atoms again at its volume, to 0.003 eV/Å, and found its force constants by perturbation theory, at 500 eV and Γ. They were interpolated to 4×4×4 wavevectors, with the long-ranged forces of the Born charges. A mode's diffusivity sums its couplings to the others by the heat flux, and we gave that sum's delta function a Gaussian's standard deviation of 1.1 meV, which is four spacings of the lower half of the modes. The modes have Bose–Einstein statistics, and the structure is frozen at every temperature. Anharmonicity, the long free paths of sound waves, any electrons' heat and a film's interfaces are left out.", "known_error": "It usually reads low, and it failed its check on films. For about 55 bulk oxide glasses at room temperature, it gave a median 0.8 of the measured value, and 0.65 to 1.1 for eight in ten. About a quarter of those were measured as diffusivities, which we multiplied by our own heat capacities. For 19 oxide and nitride films the median was 0.8 too, but that range was 0.5 to 1.6, and it predicted the changes between one laboratory's films no better than assuming none. In–Zn and In–Ga–Zn oxides read 0.45 to 0.75, and no oxide of Hf or Zr could be checked. Other temperatures are nearly unchecked, and the cold values can be much lower still, as Si₃N₄'s was at 100 K.", "cautions": ["Some of these results are doubtful; see the notes after them."], "at_300_k_w_per_m_k": 0.697, "along_x_y_and_z_at_300_k_w_per_m_k": [0.702, 0.697, 0.693], "by_temperature_w_per_m_k": {"100 K": 0.409, "150 K": 0.527, "200 K": 0.605, "250 K": 0.659, "300 K": 0.697, "400 K": 0.744, "500 K": 0.77, "600 K": 0.786}, "notes_on_the_results": {"cautions": ["In this cell, some interpolated modes away from Γ are imaginary, and are left out."]}}, "dielectric_response": {"method": "Perturbation theory in r²SCAN+rVV10 by our DFT code, on a shifted 2×2×2 mesh, with the ions' part from the harmonic modes at Γ. One soft mode can dominate that part in a cell.", "known_error": "These weren't themselves checked against measurements. In 356 oxide cells both constants were a median 2% above those of a method in VASP, whose static constant erred by about 25% against measured oxides. That one was 1.6 to 1.8 times too high for five of nine films with much La or Zr, and only 0.4 to 0.6 of the four highest measured constants, those of Nb₂O₅, SrTa₂O₆, LaLuO₃ and a bismuth borate.", "electronic_dielectric_constant": 3.98, "static_dielectric_constant": 13.2, "mean_born_charges_e": {"In": 3.27, "O": -2.03, "Si": 3.31, "Sn": 3.97}}, "run_times": ["r²SCAN+rVV10 relaxation, perturbation theory with a field and Allen–Feldman sums in our DFT code (100 atoms): 630 s on 16 vCPUs (AMD EPYC)."]}